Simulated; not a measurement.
{"series": "recombinative desorption, as the reaction changes (crystal: InAs; face: (110); cover of the other sites: none; site: two top atoms that face each other across a trough)", "what_changes": "the reaction", "about": "These values are gathered from the members' own records, and the series may have further members that aren't given here. A pair of members is compared in the methods that have both. The methods disagree on it if two put it in opposite orders, each by more than any stated margin, and it's otherwise too close to tell if one is within that margin. Signs are counted likewise. A percentage is null where the mean size is within the margin. Agreement between methods doesn't show that they're right.", "quantities": [{"quantity": "the barrier from the lowest earlier minimum on the surface to the saddle, in eV", "methods_and_checks": ["Plane-wave PAW DFT on slabs in the DFT code, with no zero-point terms. A learned potential proposed the structures, r²SCAN+rVV10 converged them, and any other method is a single point on those. This sort of step missed our check against measurements. Against 6 measured barriers to the desorption of H₂ from Si, Ge and diamond, and of HCl and HBr from Ge, with zero-point terms added and the lowest of our mechanisms for each, r²SCAN+rVV10 was off by 0.33 eV on average (15% of their mean size), and too high in 4. On the same structures the error was 0.34 eV (15%) in HSE06-D3(BJ), 0.43 eV (19%) in rev-vdW-DF2, 0.49 eV (21%) in RPBE. Of 8 differences over 0.3 eV between those cases, r²SCAN+rVV10 had the right sign in 8, and was off by 0.63 eV (39%) on average. Most of the references rest on desorption peaks with an assumed prefactor, and are uncertain by about 15%. The largest misses, on diamond, are each for one mechanism. RPBE has no dispersion term, so can put a state that dispersion binds, as it does a large adsorbed molecule, far too high. The methods' agreement is therefore also counted without it."], "members": [{"member": "CH₃* + H* → CH₄(g), at two top atoms that face each other across a trough (In–CH₃ and As–H)", "r²SCAN+rVV10": 0.9, "HSE06-D3(BJ)": 0.98, "rev-vdW-DF2": 0.87, "RPBE": 1.01, "ωB97M-V": 1.26}, {"member": "Cl* + H* → HCl(g), at two top atoms that face each other across a trough (In–Cl and As–H)", "r²SCAN+rVV10": 0.48, "HSE06-D3(BJ)": 0.51, "rev-vdW-DF2": 0.42, "RPBE": 0.43, "ωB97M-V": 0.71}, {"member": "C₂H₅* + H* → C₂H₆(g), at two top atoms that face each other across a trough (In–C₂H₅ and As–H)", "r²SCAN+rVV10": 0.84, "HSE06-D3(BJ)": 0.92, "rev-vdW-DF2": 0.81, "RPBE": 0.96, "ωB97M-V": 1.22}, {"member": "H* + H* → H₂(g), at two top atoms that face each other across a trough (In–H and As–H)", "r²SCAN+rVV10": 0.61, "HSE06-D3(BJ)": 0.7, "rev-vdW-DF2": 0.5, "RPBE": 0.52, "ωB97M-V": 0.99}], "agreement": {"margin": 0.03, "all methods but RPBE": {"on_each_member's_sign": {"agree": 4, "disagree": 0}, "on_each_pair's_order": {"agree": 6, "disagree": 0}}, "all methods": {"on_each_member's_sign": {"agree": 4, "disagree": 0}, "on_each_pair's_order": {"agree": 6, "disagree": 0}}, "HSE06-D3(BJ) against r²SCAN+rVV10": {"on_each_member's_sign": {"agree": 4, "disagree": 0}, "on_each_pair's_order": {"agree": 6, "disagree": 0}, "mean_difference": 0.07, "mean_absolute_difference_as_percent_of_the_mean_size": 9.9, "mean_absolute_difference_in_changes_between_members_as_percent_of_their_mean_size": 12.1}, "rev-vdW-DF2 against r²SCAN+rVV10": {"on_each_member's_sign": {"agree": 4, "disagree": 0}, "on_each_pair's_order": {"agree": 6, "disagree": 0}, "mean_difference": -0.0575, "mean_absolute_difference_as_percent_of_the_mean_size": 8.1, "mean_absolute_difference_in_changes_between_members_as_percent_of_their_mean_size": 18.1}, "ωB97M-V against r²SCAN+rVV10": {"on_each_member's_sign": {"agree": 4, "disagree": 0}, "on_each_pair's_order": {"agree": 6, "disagree": 0}, "mean_difference": 0.338, "mean_absolute_difference_as_percent_of_the_mean_size": 47.7, "mean_absolute_difference_in_changes_between_members_as_percent_of_their_mean_size": 31.5}, "RPBE against r²SCAN+rVV10": {"on_each_member's_sign": {"agree": 4, "disagree": 0}, "on_each_pair's_order": {"agree": 6, "disagree": 0}, "mean_difference": 0.0225, "mean_absolute_difference_as_percent_of_the_mean_size": 13.1, "mean_absolute_difference_in_changes_between_members_as_percent_of_their_mean_size": 53.0}}}, {"quantity": "the largest rise on the whole way from the reactants to the products, any desorption included, in eV", "methods_and_checks": ["Plane-wave PAW DFT on slabs in the DFT code, with no zero-point terms. A learned potential proposed the structures, r²SCAN+rVV10 converged them, and any other method is a single point on those. This sort of step missed our check against measurements. Against 6 measured barriers to the desorption of H₂ from Si, Ge and diamond, and of HCl and HBr from Ge, with zero-point terms added and the lowest of our mechanisms for each, r²SCAN+rVV10 was off by 0.33 eV on average (15% of their mean size), and too high in 4. On the same structures the error was 0.34 eV (15%) in HSE06-D3(BJ), 0.43 eV (19%) in rev-vdW-DF2, 0.49 eV (21%) in RPBE. Of 8 differences over 0.3 eV between those cases, r²SCAN+rVV10 had the right sign in 8, and was off by 0.63 eV (39%) on average. Most of the references rest on desorption peaks with an assumed prefactor, and are uncertain by about 15%. The largest misses, on diamond, are each for one mechanism. RPBE has no dispersion term, so can put a state that dispersion binds, as it does a large adsorbed molecule, far too high. The methods' agreement is therefore also counted without it."], "members": [{"member": "CH₃* + H* → CH₄(g), at two top atoms that face each other across a trough (In–CH₃ and As–H)", "r²SCAN+rVV10": 0.9, "HSE06-D3(BJ)": 0.98, "rev-vdW-DF2": 0.87, "RPBE": 1.01, "ωB97M-V": 1.26}, {"member": "Cl* + H* → HCl(g), at two top atoms that face each other across a trough (In–Cl and As–H)", "r²SCAN+rVV10": 1.05, "HSE06-D3(BJ)": 1.06, "rev-vdW-DF2": 0.89, "RPBE": 0.51, "ωB97M-V": 1.05}, {"member": "C₂H₅* + H* → C₂H₆(g), at two top atoms that face each other across a trough (In–C₂H₅ and As–H)", "r²SCAN+rVV10": 0.84, "HSE06-D3(BJ)": 0.92, "rev-vdW-DF2": 0.81, "RPBE": 0.96, "ωB97M-V": 1.22}, {"member": "H* + H* → H₂(g), at two top atoms that face each other across a trough (In–H and As–H)", "r²SCAN+rVV10": 0.61, "HSE06-D3(BJ)": 0.7, "rev-vdW-DF2": 0.5, "RPBE": 0.52, "ωB97M-V": 0.99}], "agreement": {"margin": 0.03, "all methods but RPBE": {"on_each_member's_sign": {"agree": 4, "disagree": 0}, "on_each_pair's_order": {"agree": 4, "disagree": 2}}, "all methods": {"on_each_member's_sign": {"agree": 4, "disagree": 0}, "on_each_pair's_order": {"agree": 3, "disagree": 2, "too_close_to_tell": 1}}, "HSE06-D3(BJ) against r²SCAN+rVV10": {"on_each_member's_sign": {"agree": 4, "disagree": 0}, "on_each_pair's_order": {"agree": 6, "disagree": 0}, "mean_difference": 0.065, "mean_absolute_difference_as_percent_of_the_mean_size": 7.6, "mean_absolute_difference_in_changes_between_members_as_percent_of_their_mean_size": 17.4}, "rev-vdW-DF2 against r²SCAN+rVV10": {"on_each_member's_sign": {"agree": 4, "disagree": 0}, "on_each_pair's_order": {"agree": 5, "disagree": 0, "too_close_to_tell": 1}, "mean_difference": -0.0825, "mean_absolute_difference_as_percent_of_the_mean_size": 9.7, "mean_absolute_difference_in_changes_between_members_as_percent_of_their_mean_size": 34.1}, "ωB97M-V against r²SCAN+rVV10": {"on_each_member's_sign": {"agree": 4, "disagree": 0}, "on_each_pair's_order": {"agree": 4, "disagree": 2}, "mean_difference": 0.28, "mean_absolute_difference_as_percent_of_the_mean_size": 32.9, "mean_absolute_difference_in_changes_between_members_as_percent_of_their_mean_size": 84.1}, "RPBE against r²SCAN+rVV10": {"on_each_member's_sign": {"agree": 4, "disagree": 0}, "on_each_pair's_order": {"agree": 3, "disagree": 2, "too_close_to_tell": 1}, "mean_difference": -0.1, "mean_absolute_difference_as_percent_of_the_mean_size": 25.3, "mean_absolute_difference_in_changes_between_members_as_percent_of_their_mean_size": 158.0}}}, {"quantity": "the reaction energy, in eV", "methods_and_checks": ["Plane-wave PAW DFT on slabs in the DFT code, with no zero-point terms. A learned potential proposed the structures, r²SCAN+rVV10 converged them, and any other method is a single point on those. This sort of step missed our check against measurements. Against 6 measured barriers to the desorption of H₂ from Si, Ge and diamond, and of HCl and HBr from Ge, with zero-point terms added and the lowest of our mechanisms for each, r²SCAN+rVV10 was off by 0.33 eV on average (15% of their mean size), and too high in 4. On the same structures the error was 0.34 eV (15%) in HSE06-D3(BJ), 0.43 eV (19%) in rev-vdW-DF2, 0.49 eV (21%) in RPBE. Of 8 differences over 0.3 eV between those cases, r²SCAN+rVV10 had the right sign in 8, and was off by 0.63 eV (39%) on average. Most of the references rest on desorption peaks with an assumed prefactor, and are uncertain by about 15%. The largest misses, on diamond, are each for one mechanism. RPBE has no dispersion term, so can put a state that dispersion binds, as it does a large adsorbed molecule, far too high. The methods' agreement is therefore also counted without it."], "members": [{"member": "CH₃* + H* → CH₄(g), at two top atoms that face each other across a trough (In–CH₃ and As–H)", "r²SCAN+rVV10": -0.81, "HSE06-D3(BJ)": -0.77, "rev-vdW-DF2": -0.86, "RPBE": -1.21, "ωB97M-V": -0.77}, {"member": "Cl* + H* → HCl(g), at two top atoms that face each other across a trough (In–Cl and As–H)", "r²SCAN+rVV10": 1.05, "HSE06-D3(BJ)": 1.06, "rev-vdW-DF2": 0.89, "RPBE": 0.51, "ωB97M-V": 1.05}, {"member": "C₂H₅* + H* → C₂H₆(g), at two top atoms that face each other across a trough (In–C₂H₅ and As–H)", "r²SCAN+rVV10": -0.81, "HSE06-D3(BJ)": -0.76, "rev-vdW-DF2": -0.85, "RPBE": -1.3, "ωB97M-V": -0.78}, {"member": "H* + H* → H₂(g), at two top atoms that face each other across a trough (In–H and As–H)", "r²SCAN+rVV10": -0.4, "HSE06-D3(BJ)": -0.36, "rev-vdW-DF2": -0.5, "RPBE": -0.66, "ωB97M-V": -0.34}], "agreement": {"margin": 0.03, "all methods but RPBE": {"on_each_member's_sign": {"agree": 4, "disagree": 0}, "on_each_pair's_order": {"agree": 5, "disagree": 0, "too_close_to_tell": 1}}, "all methods": {"on_each_member's_sign": {"agree": 4, "disagree": 0}, "on_each_pair's_order": {"agree": 5, "disagree": 0, "too_close_to_tell": 1}}, "HSE06-D3(BJ) against r²SCAN+rVV10": {"on_each_member's_sign": {"agree": 4, "disagree": 0}, "on_each_pair's_order": {"agree": 5, "disagree": 0, "too_close_to_tell": 1}, "mean_difference": 0.035, "mean_absolute_difference_as_percent_of_the_mean_size": 4.6, "mean_absolute_difference_in_changes_between_members_as_percent_of_their_mean_size": 2.0}, "rev-vdW-DF2 against r²SCAN+rVV10": {"on_each_member's_sign": {"agree": 4, "disagree": 0}, "on_each_pair's_order": {"agree": 5, "disagree": 0, "too_close_to_tell": 1}, "mean_difference": -0.0875, "mean_absolute_difference_as_percent_of_the_mean_size": 11.4, "mean_absolute_difference_in_changes_between_members_as_percent_of_their_mean_size": 6.8}, "ωB97M-V against r²SCAN+rVV10": {"on_each_member's_sign": {"agree": 4, "disagree": 0}, "on_each_pair's_order": {"agree": 5, "disagree": 0, "too_close_to_tell": 1}, "mean_difference": 0.0325, "mean_absolute_difference_as_percent_of_the_mean_size": 4.2, "mean_absolute_difference_in_changes_between_members_as_percent_of_their_mean_size": 3.2}, "RPBE against r²SCAN+rVV10": {"on_each_member's_sign": {"agree": 4, "disagree": 0}, "on_each_pair's_order": {"agree": 5, "disagree": 0, "too_close_to_tell": 1}, "mean_difference": -0.422, "mean_absolute_difference_as_percent_of_the_mean_size": 55.0, "mean_absolute_difference_in_changes_between_members_as_percent_of_their_mean_size": 15.5}}}]}